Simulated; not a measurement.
{"formula": "Y6GeTe2S3", "space_group": "C2/m", "property": "band gap", "method": {"name": "HSE06, without phonons or spin–orbit coupling, but for the values that name the coupling", "program": "dft", "known_error": "In our tests HSE06 closed several narrow gaps, of up to 0.3 eV, and an optical one of 0.75 eV. A zero can also be false where the real crystal has a lower symmetry."}, "notes": ["The calculation keeps the crystal's symmetry, so it could miss a gap that needs orbitals or charges to order, or atoms to pair."], "structure": {"cell": {"a": 7.137, "b": 12.337, "c": 7.11, "beta": 109.56}, "sites": [["Y", "4i", 0.2155, 0, 0.7248], ["Y", "8j", 0.2449, 0.1542, 0.2737], ["Ge", "2a", 0, 0, 0], ["Te", "4g", 0, 0.3344, 0], ["S", "2d", 0, 0.5, 0.5], ["S", "4h", 0, 0.1746, 0.5]], "relaxed_in": "r²SCAN", "starting_structure": "a calculated one from the Alexandria database"}, "values": {"band_gap_eV": 0.0, "band_gap_with_spin_orbit_eV": 0.0}, "ground_state": {"method": "r²SCAN", "program": "dft", "energy_above_hull_meV_per_atom": 48, "band_gap_eV": 0.0, "band_gap_with_spin_orbit_eV": 0.0, "magnetic_order": "none"}, "notes_on_the_results": {"notes": ["When HSE06 is made self-consistent with spin–orbit coupling, there is still no gap."]}, "run_times": {"this_property": ["HSE06 single point with band energies (12 atoms, 4×4×4 k-mesh, bands at 6 k-points): 35 s on 16 vCPUs (AMD EPYC).", "r²SCAN+SOC single point with band energies (12 atoms, 96 k-points, with a search for the band edges over many further k-points): 27 s on 16 vCPUs (AMD EPYC).", "HSE06+SOC single point with band energies (12 atoms, 4×4×4 k-mesh, bands at 3 k-points): 2.8 min on 32 vCPUs (AMD EPYC).", "Together these used 1.8 vCPU-hours."]}}